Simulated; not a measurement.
{"formula": "Y2Ir3CuAl4", "space_group": "P-4m2", "property": "Mössbauer parameters", "of": {"nucleus": "193Ir"}, "method": {"name": "r²SCAN", "program": "dft", "known_error": "These runs use's own PAW data, which differ from the ground state's."}, "notes": ["Spin–orbit coupling is left out, which can move the gradients at and beside Ir. In our tests it moved some heavy elements' by next to nothing, and Bi's in Bi₂Se₃ by over half."], "caution": "Some of these results are doubtful; see the notes after them.", "structure": {"cell": {"a": 4.075, "c": 10.619}, "sites": [["Y", "2g", 0, 0.5, 0.2498], ["Ir", "1a", 0, 0, 0], ["Ir", "2g", 0, 0.5, 0.6395], ["Cu", "1b", 0.5, 0.5, 0], ["Al", "1c", 0.5, 0.5, 0.5], ["Al", "1d", 0, 0, 0.5], ["Al", "2g", 0, 0.5, 0.8737]], "relaxed_in": "r²SCAN", "starting_structure": "a calculated one from the Alexandria database"}, "values": {"sites": {"Ir1": {"isomer_shift_mm_per_s": 0.91, "quadrupole_splitting_mm_per_s": -0.85, "Vzz_1e21_V_per_m2": -5.49, "asymmetry": 0, "Vzz_axis": "along c"}, "Ir2": {"isomer_shift_mm_per_s": 1.8, "quadrupole_splitting_mm_per_s": -1.81, "Vzz_1e21_V_per_m2": -11.7, "asymmetry": 0.2, "Vzz_axis": "along c (towards a neighbouring Al)"}}, "mean_isomer_shift_mm_per_s": 1.5}, "ground_state": {"method": "r²SCAN", "program": "dft", "energy_above_hull_meV_per_atom": 70, "magnetic_order": "none"}, "notes_on_the_results": {"notes": ["The parameters are for atoms at rest. Velocities are for the γ ray of 73 keV. The splitting has the sign of eQVzz, for the ground level's tabulated quadrupole moment Q of +751 mb (Stone, IAEA, INDC(NDS)-0833, 2021). A site's number counts its element's sites in the structure's order.", "At Ir1, a coarser mesh of k-points changes the quadrupole splitting by 0.06 mm/s.", "By Löwdin's projections in the DFT code, Ir1's d orbitals hold 8.25 electrons, and dxy + dx²−y² − (dxz + dyz)/2 − dz² is −0.07, with z along the axis of Vzz; Ir2's d orbitals hold 8.28 electrons, and dxy + dx²−y² − (dxz + dyz)/2 − dz² is +0.05, with z along the axis of Vzz. These counts move charge from anions to cations, so they compare only between sites with like neighbours, and to about 0.03 electron. A positive imbalance makes Vzz more positive, but uneven p orbitals, which aren't counted, often outweigh it.", "The isomer shift is against Ir metal, from the density at the nucleus by a straight line that is fitted to the measured shifts of 7 sites. So few sites make the known error itself unsure, and five of them are complex ions, which we calculated in salts of our own choice."]}, "run_times": {"this_property": ["r²SCAN single point with electric field gradients (10 atoms, 2,250 k-points): 2.3 min on 4 vCPUs (Intel Xeon).", "r²SCAN single point with electric field gradients on a coarser k-mesh as a check (10 atoms, 1,024 k-points): 66 s on 4 vCPUs (Intel Xeon).", "r²SCAN single point (10 atoms, 486 k-points): 29 s on 4 vCPUs (AMD EPYC).", "Together these used 16 vCPU-minutes."]}}